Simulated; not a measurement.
{"formula": "CrV3Sb2(PO4)6", "space_group": "P1", "property": "Mössbauer parameters", "of": {"nucleus": "121Sb"}, "method": {"name": "r²SCAN", "program": "dft", "known_error": "In our tests its isomer shifts missed 16 measured ones by 0.5 mm/s on average, and its quadrupole couplings missed 83 measured ones of various elements, three of them Sb's, by 10% in the median."}, "notes": ["The parameters are for atoms at rest. Velocities are for the γ ray of 37.13 keV. They are calculated without the U, on the structure and in the magnetic order that r²SCAN+U gave. The coupling is eQVzz, for the ground level's tabulated quadrupole moment Q of −543 mb (Stone, IAEA, INDC(NDS)-0833, 2021). A site's number counts its element's sites in the structure's order.", "The hyperfine field rests on the calculated magnetic order, leaves out its orbital and dipolar parts, and isn't given as a value. At Sb in Pd₂MnSb it was 15% too large (Phys. Rev. C 13, OSTI 7362589).", "The isomer shift is against InSb, from the density at the nucleus by a straight line that is fitted to the measured shifts of 16 sites. In our tests that line put InSb itself at +0.47 mm/s, and not at zero. How well it ranks similar crystals hasn't been tested.", "Spin–orbit coupling is left out, which can move the gradients at and beside Sb. In our tests it moved some heavy elements' by next to nothing, and Bi's in Bi₂Se₃ by over half.", "The gradients are those of the magnetic state, whose order, uneven filling of the orbitals or slight distortion can give a site a gradient or an asymmetry that the structure's symmetry forbids.", "The remaining notes are on the crystal's structure and ground state.", "In our tests on oxides, the gap in r²SCAN with a U missed measured ones by 0.5 eV on average, and was about as often too wide as too narrow.", "r²SCAN+U can choose the wrong magnetic order, or give one to a crystal that really has none.", "With a U, an order of the d orbitals can distort a crystal far more than it really does."], "caution": "The crystal's structure or ground state is in some doubt; see the notes after the results.", "values": {"sites": {"Sb1": {"isomer_shift_mm_per_s": -9.1, "quadrupole_coupling_mm_per_s": 9.71, "Vzz_1e21_V_per_m2": -22.2, "asymmetry": 0.06, "Vzz_axis": "at 42° to its shortest bond (to O)", "contact_hyperfine_field_T": null}, "Sb2": {"isomer_shift_mm_per_s": -9.23, "quadrupole_coupling_mm_per_s": 9.23, "Vzz_1e21_V_per_m2": -21.1, "asymmetry": 0.14, "Vzz_axis": "at 44° to its shortest bond (to O)", "contact_hyperfine_field_T": null}}, "mean_isomer_shift_mm_per_s": -9.16}, "structure": {"cell": {"a": 8.549, "b": 8.563, "c": 8.835, "alpha": 61.43, "beta": 89.93, "gamma": 60.08}, "sites": [["Cr", "1a", 0, 0, 0], ["V", "1a", 0.2933, 0.4115, 0.8842], ["V", "1a", 0.5025, 0.9981, 0.4993], ["V", "1a", 0.7955, 0.4113, 0.3851], ["Sb", "1a", 0.1326, 0.7327, 0.4047], ["Sb", "1a", 0.6333, 0.7327, 0.9071], ["P", "1a", 0.1127, 0.4894, 0.2011], ["P", "1a", 0.188, 0.913, 0.7019], ["P", "1a", 0.3987, 0.9113, 0.1996], ["P", "1a", 0.6154, 0.1976, 0.7032], ["P", "1a", 0.6896, 0.199, 0.2015], ["P", "1a", 0.9002, 0.4839, 0.7054], ["O", "1a", 0.0388, 0.1194, 0.5292], ["O", "1a", 0.0689, 0.5017, 0.7101], ["O", "1a", 0.0948, 0.6874, 0.1962], ["O", "1a", 0.1404, 0.511, 0.0248], ["O", "1a", 0.1673, 0.9047, 0.8761], ["O", "1a", 0.2127, 0.7222, 0.7055], ["O", "1a", 0.2159, 0.9023, 0.1987], ["O", "1a", 0.2767, 0.2942, 0.3706], ["O", "1a", 0.3515, 0.1132, 0.0276], ["O", "1a", 0.3866, 0.8883, 0.6998], ["O", "1a", 0.4301, 0.3596, 0.7103], ["O", "1a", 0.4384, 0.8987, 0.3744], ["O", "1a", 0.5334, 0.3225, 0.0298], ["O", "1a", 0.5568, 0.714, 0.2065], ["O", "1a", 0.5853, 0.0294, 0.6996], ["O", "1a", 0.6477, 0.3157, 0.5282], ["O", "1a", 0.6676, 0.0591, 0.377], ["O", "1a", 0.7262, 0.3523, 0.2088], ["O", "1a", 0.73, 0.6827, 0.7055], ["O", "1a", 0.7813, 0.053, 0.875], ["O", "1a", 0.841, 0.5121, 0.5284], ["O", "1a", 0.881, 0.0222, 0.1969], ["O", "1a", 0.9223, 0.518, 0.209], ["O", "1a", 0.9282, 0.2896, 0.8758]], "relaxed_in": "r²SCAN+U (U = 1 eV on Cr and 1 eV on V)", "starting_structure": "a calculated one from the Materials Project"}, "ground_state": {"method": "r²SCAN+U", "program": "dft", "energy_above_hull_meV_per_atom": 54, "magnetic_order": "ferrimagnetic", "kind_of_order_is_decided_in_this_method": false}, "notes_on_the_results": {"notes": ["At Sb1 the calculation gives a contact hyperfine field of −0.1 T, counted as positive along the crystal's net spin moment.", "At Sb2 the calculation gives a contact hyperfine field of +0.7 T, counted as positive along the crystal's net spin moment.", "By Löwdin's projections, Sb1's valence shell holds 1.87 s and 1.51 p electrons, of which the p orbital along the axis of Vzz holds 0.61 electrons, and the two across it 0.45 each on average; Sb2's valence shell holds 1.88 s and 1.51 p electrons, of which the p orbital along the axis of Vzz holds 0.61 electrons, and the two across it 0.45 each on average. These counts move charge from anions to cations, so they compare only between sites with like neighbours, and to about 0.03 electron. In our tests an imbalance of under 0.2 electron followed the gradient poorly. In a few test crystals an s electron was worth about −19 mm/s of shift, and a p electron +1.", "The remaining notes are on the crystal's structure and ground state.", "The crystal's relaxation began in space group R3 with 36 atoms in the primitive cell, and didn't keep that symmetry.", "The magnetic order is undecided, since the lowest states are too close to rank with confidence.", "The electrons with a U may settle in several states, and this is the lowest that a search found in this cell."]}, "run_times": {"this_property": ["r²SCAN single point, 3 runs (36 atoms, spin-polarised): from 70 s (3×3×3 k-mesh) to 3.6 min (108 k-points) on 16 vCPUs, summing to 8.0 min.", "r²SCAN single point with electric field gradients (36 atoms, 108 k-points, spin-polarised): 2.5 min on 16 vCPUs (AMD EPYC).", "Together these used 2.8 vCPU-hours."]}}